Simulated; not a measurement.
{"formula": "MgAlON", "space_group": "Pca2_1", "property": "vacancy", "of": {"defect": "N vacancy", "charge": 0}, "method": {"name": "r²SCAN supercell, relaxed in a fixed cell", "program": "dft", "known_error": "In 25 pure metals the vacancy's energy was 0.3 eV from the measured one on average and up to 1.1 eV off, and five vacancies other than O's in compounds with a gap were 0.2 to 1.1 eV too low; no alloy or metallic compound was checked, and of magnetic compounds only two oxides, whose O vacancies were 0.3 and 0.9 eV too high."}, "notes": ["It is in a supercell of 128 atoms that repeats every 12.0 Å.", "In the compound the chemical potential of N is at most its element's, and wherever it is lower, the vacancy costs less by as much.", "Only the neutral defect was calculated, though in a crystal with a gap a charged one may cost less.", "The remaining notes are on the crystal's structure and ground state.", "The gap in r²SCAN is typically 20 to 30% too narrow, by our tests."], "values": {"formation_energy_with_its_atom_put_in_its_element_eV": 5.9, "the_same_with_no_atom_moved_eV": 6.1, "element_as": "N₂ molecules", "change_of_net_moment_muB": 1.0}, "structure": {"cell": {"a": 5.525, "b": 6.355, "c": 5.062}, "sites": [["Mg", "4a", 0.0829, 0.1343, 0], ["Al", "4a", 0.0867, 0.6143, 0.0067], ["O", "4a", 0.067, 0.1382, 0.6016], ["N", "4a", 0.0975, 0.6105, 0.6374]], "relaxed_in": "r²SCAN", "starting_structure": "a calculated one from the Open Quantum Materials Database"}, "ground_state": {"method": "r²SCAN", "program": "dft", "energy_above_hull_meV_per_atom": 85, "magnetic_order": "none"}, "notes_on_the_results": {"notes": ["Relaxing moves the nearest atoms: 3 Al by under 0.01 Å on average; 1 Mg by 0.10 Å inwards.", "The crystal's gap in r²SCAN is 3.57 eV, and the vacancy leaves 2.0 electrons in it, about 0.5 eV above the valence band, and 1.0 electrons in it, about 3.1 eV above the valence band.", "A learned potential (PET-OMat) gave DFT its first guess, and found no other low minimum by pushing the atoms around this vacancy."]}, "run_times": {"this_property": ["The learned potential PET-OMat, relaxations of a supercell with a vacancy (127 atoms, 1 defect position): 50 s on 16 vCPUs (AMD EPYC).", "r²SCAN relaxation in a fixed cell, 3 runs (4 k-points): from 32 s (128 atoms, 4 steps) to 3.1 min (127 atoms, spin-polarised, 11 steps) on 16 vCPUs (Intel Xeon), summing to 4.5 min.", "r²SCAN single point, 4 runs (127 atoms, spin-polarised): from 39 s (4 k-points) to 89 s (16 k-points) on 16 vCPUs, summing to 4.0 min.", "r²SCAN single point, 2 runs (16 atoms): 12 s (32 k-points) and 23 s (128 k-points) on 4 vCPUs (Intel Xeon).", "Together these used 2.5 vCPU-hours.", "Its runs, timed or not, include those on the perfect crystal, but not any shared ones behind its element's energy."]}}